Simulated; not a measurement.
{"formula": "BaSr2TeO6", "space_group": "R-3", "property": "orbital make-up of the electronic states", "method": {"name": "r²SCAN, with Löwdin's projections of the states", "program": "our DFT code", "known_error": "In our tests on 61 crystals, our DFT code and VASP agreed within 0.05 eV on a centre and 1 point on a share nine times in ten, but another choice of orbitals often changes a share by 10 to 60% of itself, and typically moves a centre by 0.1 eV, or by 0.3 for an early metal's d and 0.7 for a metal's p."}, "notes": ["Our DFT code projects the states on free atoms' orbitals, made orthogonal by Löwdin's method, and our own script averages over energy, so counts and shares are approximate.", "A shell's centre is the mean energy of the middle 80% of its filled states, over all its element's atoms, and its marks are the means around their 10% and 90% points. Its count includes its share of the bonds, so a formally empty shell has one too.", "What a shell has below the lowest energy that is counted, as in the 2s bands of N, O and F, is left out, so its count can be short.", "Energies are from the valence-band top, and states are counted down to −12 eV, or −17 for Ba 5p and Te 5s. A shell may have gaps between its marks, so its centre is a mean and needn't be a level. Weight in a distant band can pull a mark far out, and the centre too.", "The shares of the highest filled and the lowest empty state are means over any states that are degenerate with them. Those within 0.3 eV can differ, since a flatter band nearby can outweigh that state.", "The empty d shells of Ba and Sr are projected on for the shares, and not for the counts.", "The d shells of Ba and Sr are wide enough to take in part of the neighbours' states, so their weight in the filled states can be too high.", "These states are calculated without spin–orbit coupling, which would split Ba 5p and Te 5p.", "The remaining notes are on the crystal's structure and ground state.", "The gap in r²SCAN is typically 20 to 30% too narrow, by our tests."], "caution": "Some of these results are doubtful; see the notes after them.", "values": {"filled_shells": {"Ba 5p": {"electrons_per_atom": 5.9, "centre_eV": -10.52, "lower_mark_eV": -10.8, "upper_mark_eV": -8.2}, "Te 5s": {"electrons_per_atom": 0.7, "centre_eV": -8.53, "lower_mark_eV": -11.2, "upper_mark_eV": -8.0}, "Te 5p": {"electrons_per_atom": 1.2, "centre_eV": -4.52, "lower_mark_eV": -4.8, "upper_mark_eV": -4.2}, "O 2p": {"electrons_per_atom": 5.2, "centre_eV": -1.7, "lower_mark_eV": -4.7, "upper_mark_eV": -0.3}}, "shares_within_0.3_eV_of_the_valence_band_top_percent": {"O 2p": 94, "Sr 4d": 2, "Ba 5d": 1, "the rest": 3}, "shares_within_0.3_eV_of_the_conduction_band_bottom_percent": {"O 2p": 26, "Te 5s": 16, "Sr 4d": 1, "Ba 5d": 1, "the rest": 56}, "shares_of_the_highest_filled_state_percent": {"O 2p": 96, "Sr 4d": 1, "the rest": 3}, "shares_of_the_lowest_empty_state_percent": {"O 2p": 21, "Te 5s": 14, "Sr 4d": 1, "the rest": 64}}, "structure": {"cell": {"a": 6.234, "c": 14.43}, "sites": [["Ba", "3a", 0, 0, 0], ["Sr", "6c", 0, 0, 0.2692], ["Te", "3b", 0, 0, 0.5], ["O", "18f", 0.0247, 0.2636, 0.5789]], "relaxed_in": "r²SCAN", "starting_structure": "a calculated one from the Open Quantum Materials Database"}, "ground_state": {"method": "r²SCAN", "program": "our DFT code", "energy_above_hull_meV_per_atom": 97, "magnetic_order": "none"}, "notes_on_the_results": {"notes": ["The highest energy at which Ba 5p holds most of the states is −10.35 eV, and the next band begins 1.60 eV above that.", "The rest of the states lies in shells that aren't named, such as most elements' outer s, or in no orbital, as between the atoms. At the conduction-band bottom it is so large that the named shells are a poor description. Most metals' empty p shells aren't projected on, so their neighbours' counts and shares take in part of that weight."]}, "run_times": {"this_property": ["Our DFT code, r²SCAN single point with density of states, 2 runs (10 atoms, 5×5×5 k-mesh, 11×11×11 k-mesh for the density of states): 17 to 20 s each on 16 vCPUs (Intel Xeon).", "Of these, the runs added for the analysis of the shells (methods run: r²SCAN) used 5.3 vCPU-minutes.", "Of these, the runs added for the analysis of the band edges (methods run: r²SCAN) used 4.5 vCPU-minutes.", "A calculation may also rest on runs that weren't added for it."]}}